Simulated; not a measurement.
{"formula": "TiCoNi2", "space_group": "I4/mmm", "property": "optical response and colour of a metal", "method": {"name": "r²SCAN", "program": "dft", "known_error": "In our tests on 21 metals, its reflectance near 633 nm missed the measured one by 4 percentage points in the median, but by 19 to 28 in copper, TiN and AuAl₂, and in an earlier test by 38 in VN."}, "notes": ["The spectrum is that of independent particles, without local fields or spin–orbit coupling. The free electrons' damping isn't calculated, but taken as 0.1 eV. The transitions between bands are smeared by 0.1 eV, and their lifetimes, which would smooth peaks and dips, are left out.", "A reflectance is a flat surface's at normal incidence, and the colour is that of its mirror reflection in daylight. They and ε are means over polarisations. The film is free-standing and has that mean ε, and the sunlight is AM1.5G. The sphere is far smaller than the wavelength, and a value for a range is a mean over photon energy.", "These are the figures of the magnetic order that is given, and can change much with that order. The plasma energy and colour can be far off if the moments are false.", "The lowest plasmon is taken as the first energy at which ε₁ rises through zero with an ε₂ under 2, or under 5 if that zero is sharp. The strongest peak of energy loss can lie far higher. Over 8 eV ε₁ often grazes zero, so the plasmon can be many eV wide, and another zero could have counted. Its energy hasn't been tested against measurement.", "The remaining notes are on the crystal's structure and ground state.", "r²SCAN puts the magnetic metals Cr, Fe and Co too low in energy beside many of their compounds, so one that has been made can seem unstable, most of all where that element is among its competing phases.", "r²SCAN can give a metal moments that are too large, or that the real one lacks, and can choose the wrong order."], "caution": "The crystal's structure or ground state is in some doubt; see the notes after the results.", "structure": {"cell": {"a": 3.543, "c": 7.376}, "sites": [["Ti", "2a", 0, 0, 0], ["Co", "2b", 0, 0, 0.5], ["Ni", "4d", 0, 0.5, 0.25]], "relaxed_in": "r²SCAN", "starting_structure": "a calculated one from the Alexandria database"}, "values": {"unscreened_plasma_energy_of_free_electrons_eV": 4.14, "least_unscreened_plasma_energy_over_polarisations_eV": 3.97, "polarisation_of_plasmon_and_onset": "along c", "lowest_plasmon_eV": 11.59, "interband_onset_eV": null, "reflectance_percent": {"450 nm": 61, "550 nm": 57, "633 nm": 59, "650 nm": 59}, "permittivity_at_633_nm": {"ε1": 8.6, "ε2": 35}, "interband_ε2": {"0.5 eV": 15, "0.75 eV": 23, "1 eV": 26, "1.25 eV": 31, "1.5 eV": 34, "2 eV": 33, "3 eV": 31, "5 eV": 9.1}, "colour_CIELAB": {"L*": 80, "a*": 1, "b*": -4, "C*": 4}, "sunlight_absorbed_by_an_opaque_piece_percent": 42, "daylight_through_a_10_nm_film_percent": 13, "width_of_hyperbolic_range_eV": 0.0, "absorption_of_a_small_sphere_in_water_um2_per_um3": {"400 to 700 nm": 7.5, "700 to 1350 nm": 3.1}, "mean_interband_ε2_from_800_to_2500_nm": 27}, "ground_state": {"method": "r²SCAN", "program": "dft", "energy_above_hull_meV_per_atom": 57, "magnetic_order": "ferromagnetic"}, "notes_on_the_results": {"notes": ["The free electrons' plasma energy is 4.14 eV (4.0 across c and 4.5 along c). The plasmon is given for light polarised along c, where the crystal conducts best. That polarisation's ε₁ first rises through zero at 0.68 eV, but with an ε₂ of 28 that is too damped to count as a plasmon. The lowest zero that is sharp, or has little loss, is the plasmon at 11.59 eV.", "Up to 8 eV, the mean ε₂ of the transitions between bands has local peaks of 35 at 1.9 eV and 4.6 at 7.4 eV. For light polarised along c, the ε₂ of the transitions between bands is already over 1 at 0.3 eV, the lowest energy that is looked at, so no onset is given. A clear window, in which it stays under 1 just above the plasmon, is looked for only where the plasmon lies under 5 eV.", "At 633 nm, depending on the polarisation, it reflects 61% across c and 53% along c, a contrast of 8 points.", "The absorption of a small sphere of it in water has no strong, clear peak between 0.5 and 5 eV, but rises to 54 μm² per μm³ by 5 eV. The sphere's plasmon needs ε₁ near −3.5 and a small ε₂.", "From 2.56 eV to 2.99 eV, ε₁ is negative for one polarisation and positive for another, and that is the widest of several such stretches. But to count as hyperbolic it has to be larger in size than ε₂ in both, and no such range is 0.05 eV wide. Within that stretch it comes nearest at 2.85 eV, where ε is −6.5 + 32i across c and 6.4 + 33i along c.", "The remaining notes are on the crystal's structure and ground state.", "Another structure of this formula, one from the Materials Project in space group Amm2, lies 25 meV per atom below the crystal."]}, "run_times": {"this_property": ["r²SCAN single point with independent-particle optics (4 atoms, 4,800 k-points, 70 bands, k·p interpolation between the k-points, spin-polarised): 4.9 min on 4 vCPUs (Intel Xeon)."]}}